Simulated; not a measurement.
{"formula": "La8Ag2Sn", "space_group": "C2/m", "property": "plasma frequency and Fermi velocity", "method": {"name": "r²SCAN", "program": "The DFT code and BoltzTraP2 26.3.1", "known_error": "In our tests on 28 metals, its plasma frequencies missed the measured ones by 13% in the median and were mostly too high, most of all in the magnets Fe and FeSn, at 1.7 and 2.6 times the measured."}, "notes": ["BoltzTraP2 interpolated the bands from 3958 irreducible k-points. The sums over the Fermi surface are at 300 K, without spin–orbit coupling. The plasma frequency is Drude's, unscreened. All electrons are taken to have one mean free path λ, which isn't calculated. Correlations that make electrons heavier are left out."], "structure": {"cell": {"a": 18.245, "b": 5.13, "c": 8.364, "beta": 115.33}, "sites": [["La", "4i", 0.0884, 0, 0.4562], ["La", "4i", 0.1799, 0, 0.9694], ["La", "4i", 0.3223, 0, 0.7247], ["La", "4i", 0.4589, 0, 0.2355], ["Ag", "4i", 0.3101, 0, 0.3428], ["Sn", "2a", 0, 0, 0]], "relaxed_in": "r²SCAN", "starting_structure": "a calculated one from the Alexandria database"}, "values": {"plasma_frequency_eV": 2.45, "rms_fermi_velocity_1e5_m_per_s": 2.66, "resistivity_times_mean_free_path_1e-16_ohm_m2": 23.2, "lowest_plasma_frequency_eV": 1.95, "highest_plasma_frequency_eV": 2.81, "resistivity_times_mean_free_path_along_best_axis_1e-16_ohm_m2": 17.5, "resistivity_times_mean_free_path_along_worst_axis_1e-16_ohm_m2": 36.4}, "ground_state": {"method": "r²SCAN", "program": "dft", "energy_above_hull_meV_per_atom": 30, "magnetic_order": "none"}, "notes_on_the_results": {"notes": ["The plasma frequency is 2.81 eV along b, 2.50 at 14° from the normal to the ab plane and 1.95 at 14° from a, with a root mean square of 2.45. On their own k-mesh, these sums have 1.04 states per eV and atom at the Fermi level.", "The resistivity times λ is 17.5 × 10⁻¹⁶ Ω m² along b, 22.4 at 16° from the normal to the ab plane and 36.4 at 16° from a, with a harmonic mean of 23.2."]}, "run_times": {"this_property": ["r²SCAN single point with band energies, 11 runs (11 atoms, 135 k-points): from 15 s (bands at 60 k-points) to 1.9 min (bands at 1,319 k-points) on 16 vCPUs (AMD EPYC), summing to 9.5 min.", "BoltzTraP2, band interpolation and Boltzmann transport, 4 runs (11 atoms, 10 bands): from 3 s (60 irreducible k-points) to 14 s (1,334 irreducible k-points) on 4 vCPUs (AMD EPYC), summing to 25 s.", "BoltzTraP2, band interpolation and Boltzmann transport (11 atoms, 10 bands, 3,958 irreducible k-points): 32 s on 32 vCPUs (AMD EPYC).", "Together these used 2.9 vCPU-hours."]}}